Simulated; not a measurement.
{"formula": "KCu2AsS3", "space_group": "P-1", "property": "orbital make-up of the electronic states", "method": {"name": "r²SCAN, with Löwdin's projections of the states", "program": "our DFT code", "known_error": "In our tests on 61 crystals, our DFT code and VASP agreed within 0.05 eV on a centre and 1 point on a share nine times in ten, but another choice of orbitals often changes a share by 10 to 60% of itself, and typically moves a centre by 0.1 eV, or by 0.3 for an early metal's d and 0.7 for a metal's p."}, "notes": ["Our DFT code projects the states on free atoms' orbitals, made orthogonal by Löwdin's method, and our own script averages over energy, so counts and shares are approximate.", "A shell's centre is the mean energy of the middle 80% of its filled states, over all its element's atoms, and its marks are the means around their 10% and 90% points. Its count includes its share of the bonds, so a formally empty shell has one too.", "Energies are from the valence-band top, and states are counted down to −12 eV, or −17 for K 3p, As 4s, As 4p and S 3p. A shell may have gaps between its marks, so its centre is a mean and needn't be a level. Weight in a distant band can pull a mark far out, and the centre too.", "The shares of the highest filled and the lowest empty state are means over any states that are degenerate with them. Those within 0.3 eV can differ, since a flatter band nearby can outweigh that state.", "The rest of the states lies in shells that aren't named, such as most elements' outer s, or in no orbital, as between the atoms. Most metals' empty p shells aren't projected on, so their neighbours' counts and shares take in part of that weight.", "The remaining notes are on the crystal's structure and ground state.", "r²SCAN puts Cu's and Ag's filled d levels too high, so such a compound's gap is typically 0.6 to 1.1 eV too narrow, and can close."], "structure": {"cell": {"a": 6.296, "b": 8.884, "c": 10.322, "alpha": 90.68, "beta": 91.28, "gamma": 90.52}, "sites": [["K", "2i", 0.2059, 0.4331, 0.127], ["K", "2i", 0.2897, 0.5638, 0.6297], ["Cu", "2i", -0.0027, 0.0951, 0.3329], ["Cu", "2i", 0.0709, 0.8473, 0.0436], ["Cu", "2i", 0.4359, 0.1393, 0.5382], ["Cu", "2i", 0.4834, 0.2449, 0.8542], ["As", "2i", 0.0322, 0.8173, 0.348], ["As", "2i", 0.4851, 0.9502, 0.8549], ["S", "2i", 0.1338, 0.3017, 0.8264], ["S", "2i", 0.1359, 0.2703, 0.4738], ["S", "2i", 0.1526, 0.0826, 0.1382], ["S", "2i", 0.3519, 0.7293, 0.9458], ["S", "2i", 0.3534, 0.6978, 0.3355], ["S", "2i", 0.3648, 0.9144, 0.646]], "relaxed_in": "r²SCAN", "starting_structure": "a calculated one from the Materials Project"}, "values": {"filled_shells": {"K 3p": {"electrons_per_atom": 6.0, "centre_eV": -14.51, "lower_mark_eV": -14.7, "upper_mark_eV": -14.2}, "Cu 3d": {"electrons_per_atom": 9.7, "centre_eV": -2.07, "lower_mark_eV": -3.9, "upper_mark_eV": -0.8}, "As 4s": {"electrons_per_atom": 1.8, "centre_eV": -11.31, "lower_mark_eV": -15.5, "upper_mark_eV": -2.8}, "As 4p": {"electrons_per_atom": 2.9, "centre_eV": null, "lower_mark_eV": null, "upper_mark_eV": -1.6}, "S 3p": {"electrons_per_atom": 4.8, "centre_eV": -3.82, "lower_mark_eV": -6.3, "upper_mark_eV": -0.8}}, "shares_within_0.3_eV_of_the_valence_band_top_percent": {"Cu 3d": 48, "S 3p": 44, "As 4p": 3, "As 4s": 2, "the rest": 4}, "shares_within_0.3_eV_of_the_conduction_band_bottom_percent": {"S 3p": 34, "As 4p": 32, "Cu 3d": 6, "As 4s": 5, "the rest": 22}, "shares_of_the_highest_filled_state_percent": {"Cu 3d": 46, "S 3p": 46, "As 4s": 2, "As 4p": 2, "the rest": 4}, "shares_of_the_lowest_empty_state_percent": {"S 3p": 35, "As 4p": 26, "As 4s": 9, "Cu 3d": 8, "the rest": 22}}, "ground_state": {"method": "r²SCAN", "program": "our DFT code", "energy_above_hull_meV_per_atom": 12, "magnetic_order": "none"}, "notes_on_the_results": {"notes": ["Part of As 4p lies far down, among the s bands, which pull its lower mark down to −12.5 eV, and can pull its centre too, which comes out at −5.48 eV, so neither is given as a value.", "The highest energy at which K 3p holds most of the states is −14.28 eV, and the next band begins 0.20 eV above that."]}, "run_times": {"this_property": ["Our DFT code, r²SCAN single point with density of states (28 atoms, 36 k-points, 378-point k-mesh for the density of states): 2.6 min on 16 vCPUs (AMD EPYC)."]}}